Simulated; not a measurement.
{"formula": "ZnTe", "space_group": "F-43m", "property": "the optical frequencies, with the atoms that move in each", "method": {"name": "lattice dynamics at Γ, starting from the crystal as relaxed in rev-vdW-DF2", "program": "VASP 6.6.1", "run_in": "rev-vdW-DF2", "as_run": ["VASP calculated the vibrations at Γ from displacements in rev-vdW-DF2, for the relaxed crystal."], "in_general": "The harmonic frequencies at the zone centre of the primitive cell are calculated in the ground state's own method and magnetic order, for a metal or an insulator. They leave out the longitudinal shift, anharmonicity and the rest of the zone, so they can't show that a crystal is stable. Against 15 or more crystals' measurements, r²SCAN's and HSE06's highest frequency was typically 2 or 3% off, more if soft. Our DFT code gives the force constants, or VASP the forces on displaced atoms, from which our own scripts take them. The scripts impose the crystal's symmetry and the acoustic sum rule, and find the modes."}, "notes": ["VASP calculated the vibrations at Γ from displacements in rev-vdW-DF2, for the relaxed crystal."], "structure": {"cell": {"a": 6.139}, "sites": [["Zn", "4a", 0, 0, 0], ["Te", "4c", 0.25, 0.25, 0.25]], "relaxed_in": "rev-vdW-DF2", "starting_structure": "a measured one from the Crystallography Open Database"}, "values": {"lowest_optical_vibration_at_Γ_in_cm⁻¹": 173, "highest_vibration_at_Γ_without_the_longitudinal_shift_in_cm⁻¹": 173}, "notes_on_the_results": {"notes": ["Optical vibrations at Γ in cm⁻¹: 173 (×3). Its kinetic energy is 66% Zn and 34% Te. In a polar crystal these are the transverse frequencies.", "Each element's frequency in cm⁻¹, if one of its atoms moved in every primitive cell, all in step, with the other atoms held, as a root mean square over sites and directions: Zn 141 and Te 101. The root mean square of all the frequencies at Γ, with the three acoustic ones as zero, is 122 cm⁻¹."]}, "run_times": {"this_calculation": ["VASP, rev-vdW-DF2 forces in one displaced cell for Γ phonons, 2 runs (2 atoms, 7×7×7 k-mesh): 25 to 31 s each on 16 vCPUs (AMD EPYC)."]}}